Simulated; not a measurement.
{"formula": "Sc6FeAl2", "space_group": "P-62m", "property": "magnetic ground state among collinear orders", "method": {"name": "r²SCAN", "program": "dft", "known_error": "On metals of V to Ni other than oxides and halides in our tests, it told rightly whether a magnet has a net moment or is an antiferromagnet in 82 of 96, made strong magnets' net moments 14% too large on average, and gave moments to 13 of 22 that have no magnetic order. Its competing phases and elements may have used any of our builds. Put on one zero, their energies agreed within 0.13 meV per atom in nine of ten, but about one magnetic run in fifty ended in another state."}, "notes": ["The moments are spins alone, and a site's is that within a sphere whose radius is about 0.4 of its atom's shortest bond.", "A label such as Sc1 counts that element's sites, in the structure's order.", "The polarisation is averaged over about 0.1 eV.", "Moments that are too large can reverse the polarisation's sign, as they do in iron.", "r²SCAN puts the magnetic metals Cr, Fe and Co too low in energy beside many of their compounds, so one that has been made can seem unstable, most of all where that element is among its competing phases.", "In our tests r²SCAN made most magnetic metals' net moments too large, a few by over half. A weak moment can be several times too large, and even a large one may not be real."], "caution": "Some of these results are doubtful; see the notes after them.", "values": {"magnetic_order": "ferrimagnetic", "kind_of_order_is_decided_in_this_method": true, "net_moment_μB_per_formula_unit": 0.78, "magnetisation_T": 0.048, "site_moments_μB": {"Sc1": 0.25, "Sc2": 0.24, "Fe": -2.14, "Al": -0.05}, "spin_polarisation_at_fermi_level_percent": 27, "list_of_orders": [{"order": "parallel spins on Fe", "energy_meV_per_magnetic_atom": 0}, {"order": "spins opposed in none of the Fe–Fe pairs at 3.54 Å and 1/3 at 7.90 Å", "energy_meV_per_magnetic_atom": 19.0}, {"order": "spins opposed in none of the Fe–Fe pairs at 3.54 Å and 2/3 at 7.90 Å", "energy_meV_per_magnetic_atom": 37}, {"order": "spins opposed in half of the Fe–Fe pairs at 3.54 Å and none at 7.90 Å", "energy_meV_per_magnetic_atom": 108}, {"order": "spins opposed in all of the Fe–Fe pairs at 3.54 Å and 2/3 at 7.90 Å", "energy_meV_per_magnetic_atom": 166}]}, "structure": {"cell": {"a": 7.903, "c": 3.535}, "sites": [["Sc", "3f", 0.3964, 0, 0], ["Sc", "3g", 0.7558, 0, 0.5], ["Fe", "1a", 0, 0, 0], ["Al", "2d", "1/3", "2/3", 0.5]], "relaxed_in": "r²SCAN", "starting_structure": "a calculated one from the Open Quantum Materials Database"}, "ground_state": {"method": "r²SCAN", "program": "dft", "energy_above_hull_meV_per_atom": 73}, "notes_on_the_results": {"notes": ["By their coarse meshes of k-points, the list's energies can be several meV off.", "The largest moments, on Fe, are outweighed by an opposed spin that is spread over the other atoms and between them.", "This is the lowest state found from 12 collinear starts. The list's distances and energies, per Fe, are from rougher runs with fewer k-points, on the structure relaxed from parallel spins. With the two compared states relaxed and with the full k-points, the best other state of short period whose large spins aren't parallel (spins opposed in none of the pairs at 3.54 Å and 2/3 at 7.90 Å) lies 28 meV per Fe higher. An order that turns over less often, as with two layers up and two down, or unevenly, as with one spin in four, lies closer to parallel spins, at +18.7 meV per Fe with the full k-points, but isn't counted as the best other state. The list leaves out further states, from +122 up."]}}